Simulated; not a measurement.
{"formula": "RuS2", "space_group": "Pa-3", "property": "the gap and the moments in a hybrid functional", "method": {"name": "a hybrid functional, starting from the crystal as relaxed in r²SCAN", "program": "dft", "settings": {"hybrid": "B3LYP"}, "run_in": "B3LYP", "as_run": ["The DFT code calculated the crystal as relaxed in r²SCAN, with no atom moved, in B3LYP, which has 20% exact exchange at every range, with parameters fitted to molecules."], "in_general": "Bands and any moments are made self-consistent in the hybrid from the ground state's magnetic order, with atoms held and without spin–orbit coupling. The less a crystal screens, the more exact exchange it needs. In our tests against 125 nonmagnetic solids' measured gaps, HSE06 was mostly nearer where PBE0 gave under 5 eV, which averaged 0.5 too wide. PBE0 was nearer above. Beyond 6.5 eV both fell short. The DFT code gives the levels and the moments, and our own scripts find the band edges among them."}, "notes": ["The DFT code calculated the crystal as relaxed in r²SCAN, with no atom moved, in B3LYP, which has 20% exact exchange at every range, with parameters fitted to molecules."], "structure": {"cell": {"a": 5.632}, "sites": [["Ru", "4a", 0, 0, 0], ["S", "8c", 0.3878, 0.3878, 0.3878]], "relaxed_in": "r²SCAN", "starting_structure": "a measured one from the Crystallography Open Database"}, "values": {"band_gap_by_B3LYP_in_eV": 2.15}, "notes_on_the_results": {"notes": ["Band gap (B3LYP): 2.15 eV, indirect, from a point near k = (0.45, 0, 0) to Γ. The least direct gap is 2.57 eV, at Γ. r²SCAN's own gap is 0.87 eV, and its least direct gap is 1.14 eV. Here k is in the reciprocal axes of the conventional cell."]}, "run_times": {"this_calculation": ["B3LYP single point (12 atoms, 5×5×5 k-mesh): 16 s on 16 vCPUs (AMD EPYC).", "B3LYP single point with band energies (12 atoms, 5×5×5 k-mesh, bands at 5 k-points): 1.8 min on 16 vCPUs (Intel Xeon).", "Together these used 32 vCPU-minutes."]}}